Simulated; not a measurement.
{"material": "amorphous Al₀.₇Sc₀.₃O₁.₅ on 4H-SiC", "family": "amorphous insulators on GaN and silicon carbide", "design": {"channel": "4H-SiC", "host": "Al", "guest": "Sc", "share": 0.3, "nitrogen": 0}, "what": "one periodic stack of amorphous Al₀.₇Sc₀.₃O₁.₅ and 4H-SiC(0001), with two interfaces", "formula": "Al31Sc13C120H24O78Si120", "method": "Quenched from the melt with the learned potential PET-MAD, and partly relaxed in r²SCAN with the channel's inner planes held. The barriers use this stack's line-up, HSE06 edges for the channel, and dielectric-dependent PBE0 edges for the vibrating glass. The channel is two mirrored halves, whose backs are capped with hydrogen and face each other across a gap.", "check_against_measurements": {"summary": "Barriers for holes were compared with 18 photoemission values from three groups, mostly of simple oxides on GaN. A change of insulator within one group's values was 0.63 eV off, against 1.03 eV for predicting no change, but among the metal oxides alone it was hardly better than predicting no change. Barriers for electrons failed the same check (1.6 eV off, no better than no change), and oxynitrides, the interface's own dipole and the other properties are unchecked.", "properties": {"barrier for holes": {"bar": "missed, with an error in a change of 0.63 eV, where 0.5 was allowed and predicting no change gives 1.03", "least_change_taken_as_resolved": "0.65 eV"}}, "failed": {"barrier for electrons": "an error in a change of 1.63 eV, against a bar of 0.50 and 1.60 for predicting no change"}}, "known_limit": "Against 12 measured cases on GaN and SiC, ten of this method's conduction edges were within about 0.8 eV, as often high as low. MgO's was about 3 eV too low, and that of an oxide of Al and Ti 1.5 eV too high. So a change in the barrier for electrons between insulators was no better than predicting none.", "caveats": ["By our own rule, a cell is partly crystallised if its cations' strongest Bragg peak is over half a perfect crystal's. Glassy ones have 0.15 to 0.4 of it, and some lie between.", "The hybrid's gaps of these glasses can miss those of real films by about 2 eV either way. Silica's is 9.9 eV against a measured 8.9 (Afanas'ev and Stesmans, 2000), and MgO's barriers on GaN are 2.3 eV for holes and 0.1 for electrons, against a measured 1.2 and 2.8 (Supardan and colleagues, 2019)."], "against_photoemission": "This very pair wasn't compared. In the check's Al₂O₃ on 4H-SiC, the insulator's conduction edge over the channel's valence edge is 0.82 eV below one group's measured value, and the barrier for holes is 0.71 eV above one group's measured value. This design may miss by another amount.", "quench_ps": 13.8, "partly_crystallised": false, "strongest_bragg_peak_of_the_cations": 0.269, "barriers_ev": {"electrons": 0.996, "holes": 2.645}, "r2scan_gap_at_one_k_point_ev": 2.381, "largest_force_left_ev_angstrom": 0.088, "structure_from_learned_potential": {"lattice_angstrom": [[9.228, 5.328, 0.0], [-9.228, 5.328, 0.0], [0.0, 0.0, 45.022]], "sites_fractional": [["Si", 0.9982, 0.5049, 0.6088], ["Si", 0.1682, 0.8409, 0.6064], ["Si", 0.0003, 0.0021, 0.6067], ["Si", 0.1651, 0.3385, 0.6094], ["Si", 0.3318, 0.6717, 0.6084], ["Si", 0.3316, 0.1705, 0.6079], ["Si", 0.4951, 0.5001, 0.6101], ["Si", 0.6661, 0.8341, 0.608], ["Si", 0.4971, 0.0033, 0.6094], ["Si", 0.6656, 0.3356, 0.6087], ["Si", 0.8357, 0.667, 0.6097], ["Si", 0.8327, 0.1701, 0.608], ["C", 0.1659, 0.6714, 0.5945], ["C", 0.3338, 0.0053, 0.5939], ["C", 0.1654, 0.1712, 0.5946], ["C", 0.3316, 0.5042, 0.595], ["C", 0.4999, 0.8369, 0.5952], ["C", 0.4981, 0.3361, 0.595], ["C", 0.6659, 0.666, 0.5963], ["C", 0.8327, 0.0011, 0.5942], ["C", 0.6646, 0.1674, 0.595], ["C", 0.8321, 0.5012, 0.5945], ["C", 0.9995, 0.8355, 0.5941], ["C", 0.9996, 0.3382, 0.5952], ["Si", 0.1664, 0.6672, 0.5525], ["Si", 0.3337, 0.0012, 0.5523], ["Si", 0.1666, 0.1678, 0.5526], ["Si", 0.3331, 0.5007, 0.553], ["Si", 0.5001, 0.834, 0.5529], ["Si", 0.4997, 0.3341, 0.553], ["Si", 0.6663, 0.6659, 0.5534], ["Si", 0.833, 1.0, 0.5524], ["Si", 0.6661, 0.1666, 0.553], ["Si", 0.833, 0.5, 0.5529], ["Si", 0.9996, 0.8333, 0.5523], ["Si", 0.0, 0.3344, 0.553], ["C", 0.1667, 0.5, 0.5389], ["C", 0.3333, 0.8333, 0.5389], ["C", 0.1667, 1.0, 0.5389], ["C", 0.3333, 0.3333, 0.5389], ["C", 0.5, 0.6667, 0.5389], ["C", 0.5, 0.1667, 0.5389], ["C", 0.6667, 0.5, 0.5389], ["C", 0.8333, 0.8333, 0.5389], ["C", 0.6667, 1.0, 0.5389], ["C", 0.8333, 0.3333, 0.5389], ["C", 0.0, 0.6667, 0.5389], ["C", 0.0, 0.1667, 0.5389], ["Si", 0.1667, 0.5, 0.4968], ["Si", 0.3333, 0.8333, 0.4968], ["Si", 0.1667, 1.0, 0.4968], ["Si", 0.3333, 0.3333, 0.4968], ["Si", 0.5, 0.6667, 0.4968], ["Si", 0.5, 0.1667, 0.4968], ["Si", 0.6667, 0.5, 0.4968], ["Si", 0.8333, 0.8333, 0.4968], ["Si", 0.6667, 1.0, 0.4968], ["Si", 0.8333, 0.3333, 0.4968], ["Si", 0.0, 0.6667, 0.4968], ["Si", 0.0, 0.1667, 0.4968], ["C", 0.1667, 0.6667, 0.4828], ["C", 0.3333, 0.0, 0.4828], ["C", 0.1667, 0.1667, 0.4828], ["C", 0.3333, 0.5, 0.4828], ["C", 0.5, 0.8333, 0.4828], ["C", 0.5, 0.3333, 0.4828], ["C", 0.6667, 0.6667, 0.4828], ["C", 0.8333, 0.0, 0.4828], ["C", 0.6667, 0.1667, 0.4828], ["C", 0.8333, 0.5, 0.4828], ["C", 0.0, 0.8333, 0.4828], ["C", 0.0, 0.3333, 0.4828], ["Si", 0.1667, 0.6667, 0.4409], ["Si", 0.3333, 0.0, 0.4409], ["Si", 0.1667, 0.1667, 0.4409], ["Si", 0.3333, 0.5, 0.4409], ["Si", 0.5, 0.8333, 0.4409], ["Si", 0.5, 0.3333, 0.4409], ["Si", 0.6667, 0.6667, 0.4409], ["Si", 0.8333, 0.0, 0.4409], ["Si", 0.6667, 0.1667, 0.4409], ["Si", 0.8333, 0.5, 0.4409], ["Si", 0.0, 0.8333, 0.4409], ["Si", 0.0, 0.3333, 0.4409], ["C", 1.0, 0.5, 0.427], ["C", 0.1667, 0.8333, 0.427], ["C", 0.0, 0.0, 0.427], ["C", 0.1667, 0.3333, 0.427], ["C", 0.3333, 0.6667, 0.427], ["C", 0.3333, 0.1667, 0.427], ["C", 0.5, 0.5, 0.427], ["C", 0.6667, 0.8333, 0.427], ["C", 0.5, 1.0, 0.427], ["C", 0.6667, 0.3333, 0.427], ["C", 0.8333, 0.6667, 0.427], ["C", 0.8333, 0.1667, 0.427], ["Si", 1.0, 0.5, 0.385], ["Si", 0.1667, 0.8333, 0.385], ["Si", 0.0, 0.0, 0.385], ["Si", 0.1667, 0.3333, 0.385], ["Si", 0.3333, 0.6667, 0.385], ["Si", 0.3333, 0.1667, 0.385], ["Si", 0.5, 0.5, 0.385], ["Si", 0.6667, 0.8333, 0.385], ["Si", 0.5, 1.0, 0.385], ["Si", 0.6667, 0.3333, 0.385], ["Si", 0.8333, 0.6667, 0.385], ["Si", 0.8333, 0.1667, 0.385], ["C", 0.1667, 0.6667, 0.371], ["C", 0.3333, 0.0, 0.371], ["C", 0.1667, 0.1667, 0.371], ["C", 0.3333, 0.5, 0.371], ["C", 0.5, 0.8333, 0.371], ["C", 0.5, 0.3333, 0.371], ["C", 0.6667, 0.6667, 0.371], ["C", 0.8333, 0.0, 0.371], ["C", 0.6667, 0.1667, 0.371], ["C", 0.8333, 0.5, 0.371], ["C", 0.0, 0.8333, 0.371], ["C", 0.0, 0.3333, 0.371], ["H", 0.1667, 0.6667, 0.3472], ["H", 0.3333, 0.0, 0.3472], ["H", 0.1667, 0.1667, 0.3472], ["H", 0.3333, 0.5, 0.3472], ["H", 0.5, 0.8333, 0.3472], ["H", 0.5, 0.3333, 0.3472], ["H", 0.6667, 0.6667, 0.3472], ["H", 0.8333, 0.0, 0.3472], ["H", 0.6667, 0.1667, 0.3472], ["H", 0.8333, 0.5, 0.3472], ["H", 0.0, 0.8333, 0.3472], ["H", 0.0, 0.3333, 0.3472], ["Si", 0.0014, 0.4987, 0.9992], ["Si", 0.1707, 0.8333, 0.9999], ["Si", 0.0013, 0.0001, 0.0002], ["Si", 0.1653, 0.3295, 0.9999], ["Si", 0.3321, 0.6622, 0.9979], ["Si", 0.3344, 0.1675, 0.9993], ["Si", 0.5033, 0.506, 0.9989], ["Si", 0.6684, 0.8395, 0.9985], ["Si", 0.4984, 0.9994, 0.0], ["Si", 0.6712, 0.3355, 0.9989], ["Si", 0.8385, 0.67, 0.0009], ["Si", 0.8345, 0.1709, 0.0013], ["C", 0.168, 0.6646, 0.0131], ["C", 0.3344, 0.0015, 0.0139], ["C", 0.1666, 0.1653, 0.0143], ["C", 0.3336, 0.4982, 0.0131], ["C", 0.4981, 0.8304, 0.0131], ["C", 0.5035, 0.337, 0.0122], ["C", 0.6702, 0.6718, 0.0131], ["C", 0.8354, 0.0024, 0.0135], ["C", 0.6662, 0.168, 0.0144], ["C", 0.8365, 0.5017, 0.0137], ["C", 0.0036, 0.8355, 0.014], ["C", 0.0019, 0.3346, 0.0143], ["Si", 0.1672, 0.6661, 0.0555], ["Si", 0.3336, 0.0004, 0.0558], ["Si", 0.1664, 0.1663, 0.056], ["Si", 0.3335, 0.4998, 0.0554], ["Si", 0.4993, 0.8322, 0.0553], ["Si", 0.5008, 0.334, 0.0551], ["Si", 0.6669, 0.6677, 0.0555], ["Si", 0.8336, 0.0002, 0.0558], ["Si", 0.6663, 0.1671, 0.056], ["Si", 0.834, 0.5001, 0.0558], ["Si", 0.0008, 0.834, 0.056], ["Si", 0.0005, 0.3337, 0.0561], ["C", 0.1667, 0.5, 0.0698], ["C", 0.3333, 0.8333, 0.0698], ["C", 0.1667, 1.0, 0.0698], ["C", 0.3333, 0.3333, 0.0698], ["C", 0.5, 0.6667, 0.0698], ["C", 0.5, 0.1667, 0.0698], ["C", 0.6667, 0.5, 0.0698], ["C", 0.8333, 0.8333, 0.0698], ["C", 0.6667, 1.0, 0.0698], ["C", 0.8333, 0.3333, 0.0698], ["C", 0.0, 0.6667, 0.0698], ["C", 0.0, 0.1667, 0.0698], ["Si", 0.1667, 0.5, 0.1118], ["Si", 0.3333, 0.8333, 0.1118], ["Si", 0.1667, 1.0, 0.1118], ["Si", 0.3333, 0.3333, 0.1118], ["Si", 0.5, 0.6667, 0.1118], ["Si", 0.5, 0.1667, 0.1118], ["Si", 0.6667, 0.5, 0.1118], ["Si", 0.8333, 0.8333, 0.1118], ["Si", 0.6667, 1.0, 0.1118], ["Si", 0.8333, 0.3333, 0.1118], ["Si", 0.0, 0.6667, 0.1118], ["Si", 0.0, 0.1667, 0.1118], ["C", 0.1667, 0.6667, 0.1259], ["C", 0.3333, 0.0, 0.1259], ["C", 0.1667, 0.1667, 0.1259], ["C", 0.3333, 0.5, 0.1259], ["C", 0.5, 0.8333, 0.1259], ["C", 0.5, 0.3333, 0.1259], ["C", 0.6667, 0.6667, 0.1259], ["C", 0.8333, 0.0, 0.1259], ["C", 0.6667, 0.1667, 0.1259], ["C", 0.8333, 0.5, 0.1259], ["C", 0.0, 0.8333, 0.1259], ["C", 0.0, 0.3333, 0.1259], ["Si", 0.1667, 0.6667, 0.1678], ["Si", 0.3333, 0.0, 0.1678], ["Si", 0.1667, 0.1667, 0.1678], ["Si", 0.3333, 0.5, 0.1678], ["Si", 0.5, 0.8333, 0.1678], ["Si", 0.5, 0.3333, 0.1678], ["Si", 0.6667, 0.6667, 0.1678], ["Si", 0.8333, 0.0, 0.1678], ["Si", 0.6667, 0.1667, 0.1678], ["Si", 0.8333, 0.5, 0.1678], ["Si", 0.0, 0.8333, 0.1678], ["Si", 0.0, 0.3333, 0.1678], ["C", 1.0, 0.5, 0.1816], ["C", 0.1667, 0.8333, 0.1816], ["C", 0.0, 0.0, 0.1816], ["C", 0.1667, 0.3333, 0.1816], ["C", 0.3333, 0.6667, 0.1816], ["C", 0.3333, 0.1667, 0.1816], ["C", 0.5, 0.5, 0.1816], ["C", 0.6667, 0.8333, 0.1816], ["C", 0.5, 1.0, 0.1816], ["C", 0.6667, 0.3333, 0.1816], ["C", 0.8333, 0.6667, 0.1816], ["C", 0.8333, 0.1667, 0.1816], ["Si", 1.0, 0.5, 0.2237], ["Si", 0.1667, 0.8333, 0.2237], ["Si", 0.0, 0.0, 0.2237], ["Si", 0.1667, 0.3333, 0.2237], ["Si", 0.3333, 0.6667, 0.2237], ["Si", 0.3333, 0.1667, 0.2237], ["Si", 0.5, 0.5, 0.2237], ["Si", 0.6667, 0.8333, 0.2237], ["Si", 0.5, 1.0, 0.2237], ["Si", 0.6667, 0.3333, 0.2237], ["Si", 0.8333, 0.6667, 0.2237], ["Si", 0.8333, 0.1667, 0.2237], ["C", 0.1667, 0.6667, 0.2377], ["C", 0.3333, 0.0, 0.2377], ["C", 0.1667, 0.1667, 0.2377], ["C", 0.3333, 0.5, 0.2377], ["C", 0.5, 0.8333, 0.2377], ["C", 0.5, 0.3333, 0.2377], ["C", 0.6667, 0.6667, 0.2377], ["C", 0.8333, 0.0, 0.2377], ["C", 0.6667, 0.1667, 0.2377], ["C", 0.8333, 0.5, 0.2377], ["C", 0.0, 0.8333, 0.2377], ["C", 0.0, 0.3333, 0.2377], ["H", 0.1667, 0.6667, 0.2615], ["H", 0.3333, 0.0, 0.2615], ["H", 0.1667, 0.1667, 0.2615], ["H", 0.3333, 0.5, 0.2615], ["H", 0.5, 0.8333, 0.2615], ["H", 0.5, 0.3333, 0.2615], ["H", 0.6667, 0.6667, 0.2615], ["H", 0.8333, 0.0, 0.2615], ["H", 0.6667, 0.1667, 0.2615], ["H", 0.8333, 0.5, 0.2615], ["H", 0.0, 0.8333, 0.2615], ["H", 0.0, 0.3333, 0.2615], ["Sc", 0.6869, 0.5216, 0.9351], ["O", 0.8209, 0.029, 0.6948], ["O", 0.1563, 0.6864, 0.6869], ["Al", 0.3257, 0.8418, 0.6691], ["Al", 0.1428, 0.496, 0.9362], ["Al", 0.408, 0.7492, 0.7687], ["Sc", 0.204, 0.2271, 0.8285], ["O", 0.3204, 0.4874, 0.6918], ["O", 0.6285, 0.4799, 0.7491], ["O", 0.7977, 0.0724, 0.8132], ["Sc", 0.5909, 0.9314, 0.8245], ["O", 0.2794, 0.4765, 0.9165], ["O", 0.1742, 0.3481, 0.8617], ["O", 0.4908, 0.065, 0.8135], ["Sc", 0.4971, 0.6867, 0.6745], ["O", 0.1715, 0.8255, 0.9645], ["O", 0.0448, 0.0477, 0.8477], ["Sc", 0.1703, 0.9827, 0.877], ["O", 0.6421, 0.1553, 0.7043], ["O", 0.7914, 0.4378, 0.9114], ["Al", 0.2157, 0.4091, 0.7712], ["Al", 0.61, 0.3276, 0.7693], ["O", 0.9968, 0.9992, 0.6442], ["Al", 0.7883, 0.6405, 0.7613], ["O", 0.1227, 0.8003, 0.8589], ["O", 0.3325, 0.0202, 0.6949], ["Al", 0.802, 0.4495, 0.8726], ["Al", 0.9295, 0.8315, 0.9389], ["O", 0.6969, 0.1383, 0.9181], ["O", 0.9904, 0.3477, 0.9165], ["Al", 0.0168, 0.333, 0.8786], ["O", 0.5051, 0.5602, 0.8445], ["O", 0.7503, 0.6522, 0.7972], ["Al", 0.6435, 0.5391, 0.8248], ["O", 0.3319, 0.6883, 0.6452], ["Al", 0.0165, 0.6946, 0.6649], ["O", 0.3076, 0.6762, 0.8603], ["O", 0.5175, 0.5314, 0.9624], ["O", 0.6775, 0.843, 0.6452], ["O", 0.7847, 0.3452, 0.765], ["O", 0.0762, 0.8762, 0.9155], ["Sc", 0.4755, 0.9809, 0.7265], ["Al", 0.1998, 0.8198, 0.9273], ["O", 0.3552, 0.5751, 0.7541], ["O", 0.7172, 0.8582, 0.8507], ["O", 0.1498, 0.6448, 0.9123], ["O", 0.1536, 0.0056, 0.7405], ["Al", 0.82, 0.1874, 0.7101], ["O", 0.5741, 0.3556, 0.8084], ["O", 0.1537, 0.3109, 0.9635], ["O", 0.178, 0.161, 0.6897], ["O", 0.3286, 0.8657, 0.7641], ["O", 0.849, 0.6808, 0.9643], ["Al", 0.1712, 0.1663, 0.9466], ["Al", 0.8305, 0.3249, 0.9381], ["O", 0.0772, 0.204, 0.7867], ["Al", 0.166, 0.127, 0.7684], ["O", 0.2513, 0.0911, 0.7971], ["O", 0.3187, 0.1676, 0.9637], ["O", 0.0089, 0.5255, 0.6452], ["Al", 0.3654, 0.0258, 0.7842], ["Al", 0.5126, 0.214, 0.8365], ["Sc", 0.7348, 0.8914, 0.7303], ["O", 0.9493, 0.6387, 0.7433], ["O", 0.7421, 0.5599, 0.8576], ["Al", 0.3149, 0.3348, 0.6694], ["O", 0.1716, 0.3466, 0.6459], ["Al", 0.4442, 0.603, 0.9339], ["O", 0.4726, 0.4929, 0.6463], ["Al", 0.872, 0.0265, 0.8456], ["Al", 0.8376, 0.0045, 0.658], ["O", 0.358, 0.2059, 0.8546], ["Al", 0.6909, 0.1324, 0.8802], ["Sc", 0.5271, 0.1962, 0.6738], ["O", 0.341, 0.917, 0.9024], ["O", 0.5535, 0.9706, 0.8655], ["Sc", 0.1299, 0.4883, 0.6779], ["O", 0.6581, 0.3273, 0.6443], ["O", 0.4707, 0.9984, 0.6456], ["O", 0.9509, 0.3804, 0.7083], ["O", 0.7844, 0.7343, 0.9146], ["O", 0.505, 0.9984, 0.9642], ["O", 0.3211, 0.6367, 0.9609], ["O", 0.6053, 0.689, 0.71], ["Al", 0.3642, 0.5892, 0.8321], ["O", 0.4404, 0.7416, 0.8068], ["O", 0.2804, 0.2914, 0.7475], ["Sc", 0.3305, 0.3564, 0.8902], ["O", 0.1994, 0.1689, 0.9086], ["O", 0.8615, 0.8165, 0.7449], ["O", 0.0605, 0.4278, 0.7654], ["O", 0.5686, 0.8829, 0.7516], ["O", 0.8354, 0.118, 0.7449], ["O", 0.675, 0.867, 0.9622], ["Sc", 0.4613, 0.493, 0.7274], ["Al", 0.2995, 0.1597, 0.7178], ["O", 0.0075, 0.999, 0.9619], ["O", 0.6676, 0.2662, 0.8604], ["O", 0.839, 0.1575, 0.6438], ["O", 0.9988, 0.479, 0.9626], ["O", 0.451, 0.8356, 0.6944], ["O", 0.8626, 0.6716, 0.6451], ["O", 0.4446, 0.3165, 0.6976], ["O", 0.5164, 0.7542, 0.9076], ["O", 0.4646, 0.1572, 0.7544], ["O", 0.2757, 0.438, 0.8083], ["Al", 0.4226, 0.8235, 0.8872], ["O", 0.8211, 0.1741, 0.9648], ["Al", 0.1322, 0.6533, 0.872], ["Al", 0.6622, 0.0188, 0.9484], ["Al", 0.15, 0.0079, 0.6685], ["O", 0.3183, 0.1675, 0.6449], ["O", 0.9812, 0.4743, 0.8634], ["Sc", 0.6544, 0.6921, 0.8805], ["Sc", 0.8901, 0.2219, 0.7814], ["Al", 0.019, 0.8273, 0.7286], ["O", 0.0269, 0.8403, 0.6899], ["Al", 0.9453, 0.466, 0.7439], ["O", 0.5294, 0.5041, 0.9069], ["O", 0.8654, 0.1621, 0.8687], ["O", 0.172, 0.8545, 0.6443], ["O", 0.6941, 0.3516, 0.9625]]}, "structure_after_r2scan": {"lattice_angstrom": [[9.228, 5.328, 0.0], [-9.228, 5.328, 0.0], [0.0, 0.0, 45.022]], "sites_fractional": [["Si", 0.9971, 0.5023, 0.6089], ["Si", 0.1673, 0.8382, 0.6065], ["Si", 0.9994, 0.9997, 0.6068], ["Si", 0.1643, 0.3357, 0.6094], ["Si", 0.3307, 0.6689, 0.6086], ["Si", 0.3307, 0.168, 0.608], ["Si", 0.4943, 0.4974, 0.6102], ["Si", 0.6648, 0.8316, 0.6083], ["Si", 0.4959, 0.0005, 0.6096], ["Si", 0.6646, 0.3331, 0.6092], ["Si", 0.835, 0.6649, 0.6099], ["Si", 0.8318, 0.1678, 0.6085], ["C", 0.1652, 0.6693, 0.5947], ["C", 0.3328, 0.0029, 0.5941], ["C", 0.1647, 0.1688, 0.5947], ["C", 0.331, 0.502, 0.5951], ["C", 0.4989, 0.8345, 0.5954], ["C", 0.4976, 0.334, 0.5952], ["C", 0.6652, 0.6641, 0.5965], ["C", 0.8318, 0.9992, 0.5945], ["C", 0.664, 0.1655, 0.5953], ["C", 0.8309, 0.4988, 0.5947], ["C", 0.999, 0.8337, 0.5941], ["C", 0.9986, 0.3357, 0.5954], ["Si", 0.1663, 0.6668, 0.5526], ["Si", 0.3336, 0.0008, 0.5524], ["Si", 0.1665, 0.1674, 0.5527], ["Si", 0.3329, 0.5003, 0.5531], ["Si", 0.4999, 0.8336, 0.553], ["Si", 0.4996, 0.3336, 0.5531], ["Si", 0.6662, 0.6654, 0.5535], ["Si", 0.8329, 0.9996, 0.5525], ["Si", 0.6659, 0.1661, 0.5531], ["Si", 0.8327, 0.4995, 0.553], ["Si", 0.9996, 0.833, 0.5524], ["Si", 0.9998, 0.334, 0.5531], ["C", 0.1667, 0.5, 0.5389], ["C", 0.3333, 0.8333, 0.5389], ["C", 0.1667, 1.0, 0.5389], ["C", 0.3333, 0.3333, 0.5389], ["C", 0.5, 0.6667, 0.5389], ["C", 0.5, 0.1667, 0.5389], ["C", 0.6667, 0.5, 0.5389], ["C", 0.8333, 0.8333, 0.5389], ["C", 0.6667, 1.0, 0.5389], ["C", 0.8333, 0.3333, 0.5389], ["C", 0.0, 0.6667, 0.5389], ["C", 0.0, 0.1667, 0.5389], ["Si", 0.1667, 0.5, 0.4968], ["Si", 0.3333, 0.8333, 0.4968], ["Si", 0.1667, 1.0, 0.4968], ["Si", 0.3333, 0.3333, 0.4968], ["Si", 0.5, 0.6667, 0.4968], ["Si", 0.5, 0.1667, 0.4968], ["Si", 0.6667, 0.5, 0.4968], ["Si", 0.8333, 0.8333, 0.4968], ["Si", 0.6667, 1.0, 0.4968], ["Si", 0.8333, 0.3333, 0.4968], ["Si", 0.0, 0.6667, 0.4968], ["Si", 0.0, 0.1667, 0.4968], ["C", 0.1667, 0.6667, 0.4828], ["C", 0.3333, 0.0, 0.4828], ["C", 0.1667, 0.1667, 0.4828], ["C", 0.3333, 0.5, 0.4828], ["C", 0.5, 0.8333, 0.4828], ["C", 0.5, 0.3333, 0.4828], ["C", 0.6667, 0.6667, 0.4828], ["C", 0.8333, 0.0, 0.4828], ["C", 0.6667, 0.1667, 0.4828], ["C", 0.8333, 0.5, 0.4828], ["C", 0.0, 0.8333, 0.4828], ["C", 0.0, 0.3333, 0.4828], ["Si", 0.1667, 0.6667, 0.4409], ["Si", 0.3333, 0.0, 0.4409], ["Si", 0.1667, 0.1667, 0.4409], ["Si", 0.3333, 0.5, 0.4409], ["Si", 0.5, 0.8333, 0.4409], ["Si", 0.5, 0.3333, 0.4409], ["Si", 0.6667, 0.6667, 0.4409], ["Si", 0.8333, 0.0, 0.4409], ["Si", 0.6667, 0.1667, 0.4409], ["Si", 0.8333, 0.5, 0.4409], ["Si", 0.0, 0.8333, 0.4409], ["Si", 0.0, 0.3333, 0.4409], ["C", 1.0, 0.5, 0.427], ["C", 0.1667, 0.8333, 0.427], ["C", 0.0, 0.0, 0.427], ["C", 0.1667, 0.3333, 0.427], ["C", 0.3333, 0.6667, 0.427], ["C", 0.3333, 0.1667, 0.427], ["C", 0.5, 0.5, 0.427], ["C", 0.6667, 0.8333, 0.427], ["C", 0.5, 1.0, 0.427], ["C", 0.6667, 0.3333, 0.427], ["C", 0.8333, 0.6667, 0.427], ["C", 0.8333, 0.1667, 0.427], ["Si", 1.0, 0.5, 0.385], ["Si", 0.1667, 0.8333, 0.385], ["Si", 0.0, 0.0, 0.385], ["Si", 0.1667, 0.3333, 0.385], ["Si", 0.3333, 0.6667, 0.385], ["Si", 0.3333, 0.1667, 0.385], ["Si", 0.5, 0.5, 0.385], ["Si", 0.6667, 0.8333, 0.385], ["Si", 0.5, 1.0, 0.385], ["Si", 0.6667, 0.3333, 0.385], ["Si", 0.8333, 0.6667, 0.385], ["Si", 0.8333, 0.1667, 0.385], ["C", 0.1667, 0.6667, 0.371], ["C", 0.3333, 0.0, 0.371], ["C", 0.1667, 0.1667, 0.371], ["C", 0.3333, 0.5, 0.371], ["C", 0.5, 0.8333, 0.371], ["C", 0.5, 0.3333, 0.371], ["C", 0.6667, 0.6667, 0.371], ["C", 0.8333, 0.0, 0.371], ["C", 0.6667, 0.1667, 0.371], ["C", 0.8333, 0.5, 0.371], ["C", 0.0, 0.8333, 0.371], ["C", 0.0, 0.3333, 0.371], ["H", 0.1667, 0.6667, 0.3472], ["H", 0.3333, 0.0, 0.3472], ["H", 0.1667, 0.1667, 0.3472], ["H", 0.3333, 0.5, 0.3472], ["H", 0.5, 0.8333, 0.3472], ["H", 0.5, 0.3333, 0.3472], ["H", 0.6667, 0.6667, 0.3472], ["H", 0.8333, 0.0, 0.3472], ["H", 0.6667, 0.1667, 0.3472], ["H", 0.8333, 0.5, 0.3472], ["H", 0.0, 0.8333, 0.3472], ["H", 0.0, 0.3333, 0.3472], ["Si", 0.001, 0.4966, 0.9995], ["Si", 0.1708, 0.8313, 0.0001], ["Si", 0.0008, 0.998, 0.0005], ["Si", 0.1647, 0.3279, 0.0004], ["Si", 0.332, 0.6602, 0.9983], ["Si", 0.3341, 0.1661, 0.9996], ["Si", 0.5033, 0.5039, 0.9994], ["Si", 0.6681, 0.8375, 0.999], ["Si", 0.4984, 0.9979, 0.0003], ["Si", 0.6708, 0.3334, 0.9993], ["Si", 0.8382, 0.668, 0.0013], ["Si", 0.8342, 0.1689, 0.0016], ["C", 0.1679, 0.663, 0.0132], ["C", 0.3342, 0.0001, 0.0139], ["C", 0.1661, 0.1637, 0.0144], ["C", 0.3335, 0.4965, 0.0133], ["C", 0.4978, 0.8288, 0.0133], ["C", 0.5032, 0.3352, 0.0124], ["C", 0.6702, 0.6702, 0.0133], ["C", 0.8356, 0.0009, 0.0137], ["C", 0.6661, 0.1662, 0.0146], ["C", 0.8363, 0.5001, 0.0138], ["C", 0.0037, 0.8339, 0.0141], ["C", 0.0015, 0.3328, 0.0146], ["Si", 0.1671, 0.6656, 0.0554], ["Si", 0.3335, 0.0, 0.0557], ["Si", 0.1662, 0.1658, 0.056], ["Si", 0.3334, 0.4994, 0.0555], ["Si", 0.499, 0.8317, 0.0554], ["Si", 0.5007, 0.3336, 0.0552], ["Si", 0.6669, 0.6675, 0.0555], ["Si", 0.8337, 0.9999, 0.0558], ["Si", 0.6661, 0.1668, 0.056], ["Si", 0.834, 0.4998, 0.0558], ["Si", 0.0009, 0.8337, 0.056], ["Si", 0.0003, 0.3334, 0.0561], ["C", 0.1667, 0.5, 0.0698], ["C", 0.3333, 0.8333, 0.0698], ["C", 0.1667, 1.0, 0.0698], ["C", 0.3333, 0.3333, 0.0698], ["C", 0.5, 0.6667, 0.0698], ["C", 0.5, 0.1667, 0.0698], ["C", 0.6667, 0.5, 0.0698], ["C", 0.8333, 0.8333, 0.0698], ["C", 0.6667, 1.0, 0.0698], ["C", 0.8333, 0.3333, 0.0698], ["C", 0.0, 0.6667, 0.0698], ["C", 0.0, 0.1667, 0.0698], ["Si", 0.1667, 0.5, 0.1118], ["Si", 0.3333, 0.8333, 0.1118], ["Si", 0.1667, 1.0, 0.1118], ["Si", 0.3333, 0.3333, 0.1118], ["Si", 0.5, 0.6667, 0.1118], ["Si", 0.5, 0.1667, 0.1118], ["Si", 0.6667, 0.5, 0.1118], ["Si", 0.8333, 0.8333, 0.1118], ["Si", 0.6667, 1.0, 0.1118], ["Si", 0.8333, 0.3333, 0.1118], ["Si", 0.0, 0.6667, 0.1118], ["Si", 0.0, 0.1667, 0.1118], ["C", 0.1667, 0.6667, 0.1259], ["C", 0.3333, 0.0, 0.1259], ["C", 0.1667, 0.1667, 0.1259], ["C", 0.3333, 0.5, 0.1259], ["C", 0.5, 0.8333, 0.1259], ["C", 0.5, 0.3333, 0.1259], ["C", 0.6667, 0.6667, 0.1259], ["C", 0.8333, 0.0, 0.1259], ["C", 0.6667, 0.1667, 0.1259], ["C", 0.8333, 0.5, 0.1259], ["C", 0.0, 0.8333, 0.1259], ["C", 0.0, 0.3333, 0.1259], ["Si", 0.1667, 0.6667, 0.1678], ["Si", 0.3333, 0.0, 0.1678], ["Si", 0.1667, 0.1667, 0.1678], ["Si", 0.3333, 0.5, 0.1678], ["Si", 0.5, 0.8333, 0.1678], ["Si", 0.5, 0.3333, 0.1678], ["Si", 0.6667, 0.6667, 0.1678], ["Si", 0.8333, 0.0, 0.1678], ["Si", 0.6667, 0.1667, 0.1678], ["Si", 0.8333, 0.5, 0.1678], ["Si", 0.0, 0.8333, 0.1678], ["Si", 0.0, 0.3333, 0.1678], ["C", 1.0, 0.5, 0.1816], ["C", 0.1667, 0.8333, 0.1816], ["C", 0.0, 0.0, 0.1816], ["C", 0.1667, 0.3333, 0.1816], ["C", 0.3333, 0.6667, 0.1816], ["C", 0.3333, 0.1667, 0.1816], ["C", 0.5, 0.5, 0.1816], ["C", 0.6667, 0.8333, 0.1816], ["C", 0.5, 1.0, 0.1816], ["C", 0.6667, 0.3333, 0.1816], ["C", 0.8333, 0.6667, 0.1816], ["C", 0.8333, 0.1667, 0.1816], ["Si", 1.0, 0.5, 0.2237], ["Si", 0.1667, 0.8333, 0.2237], ["Si", 0.0, 0.0, 0.2237], ["Si", 0.1667, 0.3333, 0.2237], ["Si", 0.3333, 0.6667, 0.2237], ["Si", 0.3333, 0.1667, 0.2237], ["Si", 0.5, 0.5, 0.2237], ["Si", 0.6667, 0.8333, 0.2237], ["Si", 0.5, 1.0, 0.2237], ["Si", 0.6667, 0.3333, 0.2237], ["Si", 0.8333, 0.6667, 0.2237], ["Si", 0.8333, 0.1667, 0.2237], ["C", 0.1667, 0.6667, 0.2377], ["C", 0.3333, 0.0, 0.2377], ["C", 0.1667, 0.1667, 0.2377], ["C", 0.3333, 0.5, 0.2377], ["C", 0.5, 0.8333, 0.2377], ["C", 0.5, 0.3333, 0.2377], ["C", 0.6667, 0.6667, 0.2377], ["C", 0.8333, 0.0, 0.2377], ["C", 0.6667, 0.1667, 0.2377], ["C", 0.8333, 0.5, 0.2377], ["C", 0.0, 0.8333, 0.2377], ["C", 0.0, 0.3333, 0.2377], ["H", 0.1667, 0.6667, 0.2615], ["H", 0.3333, 0.0, 0.2615], ["H", 0.1667, 0.1667, 0.2615], ["H", 0.3333, 0.5, 0.2615], ["H", 0.5, 0.8333, 0.2615], ["H", 0.5, 0.3333, 0.2615], ["H", 0.6667, 0.6667, 0.2615], ["H", 0.8333, 0.0, 0.2615], ["H", 0.6667, 0.1667, 0.2615], ["H", 0.8333, 0.5, 0.2615], ["H", 0.0, 0.8333, 0.2615], ["H", 0.0, 0.3333, 0.2615], ["Sc", 0.6881, 0.5164, 0.9357], ["O", 0.8212, 0.0214, 0.6951], ["O", 0.1551, 0.6807, 0.6871], ["Al", 0.3245, 0.837, 0.6694], ["Al", 0.1421, 0.4861, 0.9369], ["Al", 0.4056, 0.737, 0.769], ["Sc", 0.2046, 0.217, 0.8289], ["O", 0.3186, 0.4799, 0.692], ["O", 0.6269, 0.4701, 0.7496], ["O", 0.7982, 0.0631, 0.8134], ["Sc", 0.5909, 0.9201, 0.8245], ["O", 0.28, 0.4677, 0.9171], ["O", 0.1742, 0.3387, 0.8622], ["O", 0.4904, 0.0537, 0.8144], ["Sc", 0.4955, 0.6797, 0.6743], ["O", 0.1717, 0.8214, 0.9647], ["O", 0.0445, 0.0388, 0.8482], ["Sc", 0.1694, 0.9726, 0.8771], ["O", 0.6402, 0.146, 0.7045], ["O", 0.7924, 0.4317, 0.9118], ["Al", 0.2144, 0.3966, 0.7715], ["Al", 0.6105, 0.3182, 0.7698], ["O", 0.9947, 0.9948, 0.6443], ["Al", 0.7882, 0.6296, 0.7616], ["O", 0.1225, 0.79, 0.8595], ["O", 0.3311, 0.0122, 0.695], ["Al", 0.802, 0.4406, 0.8731], ["Al", 0.9312, 0.8271, 0.9393], ["O", 0.6974, 0.1317, 0.9182], ["O", 0.9903, 0.3383, 0.9169], ["Al", 0.0169, 0.3229, 0.8791], ["O", 0.5044, 0.5489, 0.8449], ["O", 0.7515, 0.6416, 0.7976], ["Al", 0.6438, 0.5295, 0.8252], ["O", 0.3295, 0.6826, 0.6456], ["Al", 0.015, 0.6895, 0.6649], ["O", 0.3074, 0.665, 0.8609], ["O", 0.5184, 0.528, 0.9628], ["O", 0.6752, 0.8391, 0.6454], ["O", 0.7867, 0.3387, 0.7657], ["O", 0.0761, 0.8677, 0.9156], ["Sc", 0.4741, 0.9716, 0.7271], ["Al", 0.1996, 0.8111, 0.9277], ["O", 0.3549, 0.5629, 0.7546], ["O", 0.7167, 0.8492, 0.8509], ["O", 0.149, 0.6355, 0.9129], ["O", 0.1528, 0.9956, 0.7404], ["Al", 0.8182, 0.1785, 0.7102], ["O", 0.5752, 0.3454, 0.809], ["O", 0.1516, 0.3088, 0.9639], ["O", 0.175, 0.1541, 0.6897], ["O", 0.3272, 0.8543, 0.7649], ["O", 0.8493, 0.6774, 0.9647], ["Al", 0.1702, 0.1643, 0.947], ["Al", 0.8314, 0.3196, 0.9385], ["O", 0.077, 0.1932, 0.7865], ["Al", 0.1657, 0.1151, 0.7687], ["O", 0.2503, 0.0788, 0.7974], ["O", 0.3181, 0.168, 0.9641], ["O", 0.007, 0.5211, 0.6454], ["Al", 0.3656, 0.0146, 0.785], ["Al", 0.5128, 0.2035, 0.8369], ["Sc", 0.7336, 0.8821, 0.7304], ["O", 0.9499, 0.6296, 0.7435], ["O", 0.7421, 0.5506, 0.8581], ["Al", 0.3131, 0.328, 0.6692], ["O", 0.1705, 0.3416, 0.646], ["Al", 0.4433, 0.5962, 0.9345], ["O", 0.4715, 0.4877, 0.6465], ["Al", 0.8717, 0.0171, 0.8457], ["Al", 0.8355, 0.9999, 0.658], ["O", 0.3577, 0.1947, 0.8549], ["Al", 0.6908, 0.1224, 0.8803], ["Sc", 0.5258, 0.1882, 0.6737], ["O", 0.3421, 0.9067, 0.903], ["O", 0.5539, 0.9605, 0.8656], ["Sc", 0.1296, 0.4834, 0.6774], ["O", 0.6561, 0.3236, 0.6449], ["O", 0.4692, 0.9931, 0.6459], ["O", 0.9509, 0.371, 0.7087], ["O", 0.7859, 0.7299, 0.915], ["O", 0.5058, 0.9963, 0.9646], ["O", 0.3203, 0.6311, 0.9613], ["O", 0.6024, 0.6812, 0.71], ["Al", 0.3629, 0.5773, 0.8325], ["O", 0.4391, 0.7296, 0.8071], ["O", 0.2809, 0.2795, 0.7478], ["Sc", 0.3317, 0.3484, 0.8906], ["O", 0.1972, 0.1621, 0.909], ["O", 0.859, 0.8048, 0.7451], ["O", 0.0604, 0.4173, 0.7657], ["O", 0.566, 0.8707, 0.7519], ["O", 0.8277, 0.107, 0.7452], ["O", 0.6744, 0.8638, 0.9627], ["Sc", 0.4606, 0.4842, 0.7272], ["Al", 0.2952, 0.1512, 0.7174], ["O", 0.0077, 0.9957, 0.962], ["O", 0.6673, 0.257, 0.8611], ["O", 0.8375, 0.1539, 0.6443], ["O", 0.9983, 0.474, 0.9629], ["O", 0.4483, 0.8277, 0.6947], ["O", 0.8622, 0.6687, 0.6452], ["O", 0.4421, 0.3084, 0.6976], ["O", 0.5167, 0.7446, 0.9078], ["O", 0.468, 0.1462, 0.7557], ["O", 0.274, 0.4264, 0.8086], ["Al", 0.4235, 0.8141, 0.8875], ["O", 0.82, 0.1705, 0.9652], ["Al", 0.1324, 0.6433, 0.8726], ["Al", 0.6618, 0.0147, 0.9487], ["Al", 0.1459, 0.0013, 0.6683], ["O", 0.3169, 0.1634, 0.6451], ["O", 0.9809, 0.4647, 0.8642], ["Sc", 0.6554, 0.6827, 0.8809], ["Sc", 0.8889, 0.2121, 0.7814], ["Al", 0.0169, 0.8175, 0.7287], ["O", 0.0252, 0.8342, 0.69], ["Al", 0.9466, 0.4572, 0.7442], ["O", 0.5308, 0.4961, 0.9073], ["O", 0.8655, 0.1522, 0.8691], ["O", 0.1708, 0.8504, 0.6446], ["O", 0.6938, 0.3475, 0.9629]]}, "definitions": "The barrier for holes is the channel's valence edge less the insulator's, and that for electrons is the insulator's conduction edge less the channel's. By our own rule, the glass's valence edge passes over one filled level for every 20 anions, which in oxides usually puts it 0.2 to 0.7 eV under the highest, and with nitrogen can put it further. Its conduction edge passes over up to as many empty levels that are spread over fewer than ten atoms.", "run_times": ["r²SCAN and HSE06 on the channel's crystal (8 atoms): 8 s on 16 vCPUs (Intel Xeon).", "melt, quench and vibrations of the glass with PET-MAD, 6 runs (115 atoms): 1,125 to 2,298 s each on 4 vCPUs (AMD EPYC, Intel Xeon).", "r²SCAN relaxation of the glass in the DFT code, 6 runs (115 atoms): 76 to 217 s each on 16 vCPUs (AMD EPYC, Intel Xeon).", "levels of the glass in the DFT code, once with HSE06 and twice with dielectric-dependent PBE0, 6 runs (115 atoms): 185 to 466 s each on 16 vCPUs (AMD EPYC, Intel Xeon).", "melt and quench of the insulator on the channel with PET-MAD, 10 runs (290 atoms): 690 to 1,707 s each on 16 vCPUs (AMD EPYC, Intel Xeon).", "r²SCAN relaxation of the stack in the DFT code, 10 runs (386 atoms): 160 to 316 s each on 16 vCPUs (AMD EPYC, Intel Xeon)."]}